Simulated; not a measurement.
{"formula": "Pd5Cu2Sb", "space_group": "I4/mmm", "property": "relaxed structure and formation energy", "method": {"name": "r²SCAN", "program": "dft", "known_error": "On alloys and other crystals with few anions or none in our tests, it missed measured formation enthalpies by 0.05 eV per atom and volumes by 1.5% on average. Its competing phases and elements may have used any of our builds. Put on one zero, their energies agreed within 0.13 meV per atom in nine of ten, but about one magnetic run in fifty ended in another state."}, "notes": ["A learned potential took the relaxation's first steps, and DFT finished it. No distortion of lower symmetry was looked for, except any that an order of spins or orbitals brings, so the crystal may be unstable against one.", "The values with spin–orbit coupling rest on a further run, with no atom moved. All the others leave it out.", "The hull is built from a list of measured and predicted phases of these elements, in the same method. Most of those were relaxed by a learned potential and then loosely by DFT, which in a few left the potential's cell as it was.", "In our tests the cohesive energies of 22 transition metals missed by 0.4 eV per atom on average, and a compound carries its elements' errors in proportion.", "The states at the Fermi level are averaged over about 0.1 eV.", "A label such as Pd1 counts that element's sites, in the structure's order.", "The formation energy is relative to fcc Pd (ferromagnetic in r²SCAN, unlike the real metal; the moments lower that metal by about 10 meV per Pd atom), fcc Cu and rhombohedral Sb.", "Our list of phases has no other structure of this formula, so none was compared."], "values": {"formation_energy_eV_per_atom": -0.269, "energy_above_hull_meV_per_atom": 6, "cohesive_energy_eV_per_atom": 4.12, "band_gap_eV": 0.0, "states_at_fermi_level_per_eV_per_atom": 0.52, "unenhanced_sommerfeld_coefficient_mJ_per_K2_per_mol_of_atoms": 1.23, "density_g_per_cm3": 11.05, "volume_Å3_per_atom": 14.67, "magnetic_order": "none", "formation_energy_with_spin_orbit_eV_per_atom": -0.264, "band_gap_with_spin_orbit_eV": 0.0, "states_at_fermi_level_with_spin_orbit_per_eV_per_atom": 0.53, "dimensions_of_bonding": 3, "is_polar": false, "nearest_neighbours_Å": {"Pd–Cu": 2.59, "Pd–Pd": 2.8, "Pd–Sb": 2.8}, "neighbours": {"Pd1": "8 Pd at 2.80 Å and 4 Sb at 2.87 Å [cuboctahedron]", "Pd2": "4 Cu (2 at 2.59 and 2 at 2.61 Å), 6 Pd (2 at 2.80 and 4 at 2.87 Å) and 2 Sb at 2.80 Å", "Cu": "8 Pd (4 at 2.59 and 4 at 2.61 Å) and 4 Cu at 2.87 Å [distorted cuboctahedron]", "Sb": "12 Pd (8 at 2.80 and 4 at 2.87 Å) [cuboctahedron]"}, "shortest_distances_of_other_pairs_Å": {"Cu–Sb": 3.57}, "lowest_mixture_of_other_formulas": [{"formula": "PdCu", "space_group": "Pm-3m", "share_of_atoms": 0.5, "formation_energy_eV_per_atom": -0.124, "structure_is_from": "the Materials Project"}, {"formula": "Pd20Sb7", "space_group": "R-3", "share_of_atoms": 0.45, "formation_energy_eV_per_atom": -0.439, "structure_is_from": "the Materials Project"}, {"formula": "Pd5Sb", "space_group": "C2/m", "share_of_atoms": 0.05, "formation_energy_eV_per_atom": -0.315, "structure_is_by_analogy": true}], "energy_above_that_mixture_meV_per_atom": 6}, "structure": {"cell": {"a": 4.065, "c": 14.207}, "sites": [["Pd", "2a", 0, 0, 0], ["Pd", "8g", 0, 0.5, 0.1359], ["Cu", "4e", 0, 0, 0.2489], ["Sb", "2b", 0, 0, 0.5]], "relaxed_in": "r²SCAN", "before_relaxation": {"source": "a calculated one from the Alexandria database", "space_group": "I4/mmm", "cell": {"a": 4.099, "c": 14.449}, "sites": [["Pd", "2a", 0, 0, 0], ["Pd", "8g", 0, 0.5, 0.1349], ["Cu", "4e", 0, 0, 0.2485], ["Sb", "2b", 0, 0, 0.5]]}}, "notes_on_the_results": {"notes": ["The relaxed crystal is itself among the listed phases, one from Alexandria.", "No lower state came from starting with parallel spins."]}, "run_times": {"relaxation_and_ground_state": ["The learned potential PET-MAD, first guess at the structure, which DFT may not use (8 atoms): 11 s on 4 vCPUs (AMD EPYC).", "r²SCAN single point, 5 runs (8 atoms): from 7 s (288 k-points, light settings) to 15 s (800 k-points) on 4 vCPUs (AMD EPYC), summing to 52 s.", "r²SCAN relaxation (8 atoms, 400 k-points, 6 steps): 20 s on 4 vCPUs (AMD EPYC).", "r²SCAN single point with band energies (8 atoms, 400 k-points, bands at 172 k-points): 20 s on 4 vCPUs (AMD EPYC).", "r²SCAN single point with density of states (8 atoms, 147 k-points, 1,176-point k-mesh for the density of states): 14 s on 4 vCPUs (AMD EPYC).", "r²SCAN+SOC single point with density of states (8 atoms, 147 k-points, 1,176-point k-mesh for the density of states): 14 s on 16 vCPUs (AMD EPYC).", "Together these used 12 vCPU-minutes."]}}